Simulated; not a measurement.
{"series": "The ions of Co(CO)(NO)L (L neutral), in the gas", "what_changes": "the ligand L", "about": "These values are gathered from the members' own records, and the series may have further members that aren't given here. A pair of members is compared in the methods that have both. The methods disagree on it if two put it in opposite orders, each by more than any stated margin, and it's otherwise too close to tell if one is within that margin. Signs are counted likewise. A percentage is null where the mean size is within the margin. Agreement between methods doesn't show that they're right.", "quantities": [{"quantity": "the vertical ionisation energy, in eV", "methods_and_checks": ["Single points in PySCF, in a triple-zeta basis with diffuse functions (quadruple zeta for CCSD(T)), on ωB97X-D3(BJ) structures, with a shared spin–orbit shift and, unless the value is vertical, zero-point energy. A member may never have been made. The check that follows covers only the members that are marked as within it. On 24 measured vertical ionisation energies of transition metals' compounds (d⁰ and d¹⁰ halides and oxides, metallocenes and two carbonyls), ωB97M-V is off by a mean of 0.22 eV (2.3%), which passes the limit of 5% that was set beforehand, as do its trends."], "members": [{"member": "Co(vtms)(CO)(NO) (L = vtms, vinyltrimethylsilane)", "note": "In ωB97M-V, Co(vtms)(CO)(NO)⁺ at the neutral's structure is a mixture of spins (⟨S²⟩ is 1.34, against 0.75 for a pure doublet), and no energy is corrected for that. In ωB97M-V, Co(vtms)(CO)(NO) is a mixture of spins (⟨S²⟩ is 1.04, against 0.00 for a pure singlet), and no energy is corrected for that.", "ωB97M-V": 7.21, "PBE0-D3(BJ)": 7.25, "r²SCAN-D4": 7.42, "B2GP-PLYP-D3(BJ)": 7.78}, {"member": "Co(C2Me2)(CO)(NO) (L = C2Me2, 2-butyne)", "note": "In ωB97M-V, Co(C2Me2)(CO)(NO)⁺ at the neutral's structure is a mixture of spins (⟨S²⟩ is 1.34, against 0.75 for a pure doublet), and no energy is corrected for that. In ωB97M-V, Co(C2Me2)(CO)(NO) is a mixture of spins (⟨S²⟩ is 0.96, against 0.00 for a pure singlet), and no energy is corrected for that.", "ωB97M-V": 7.34, "PBE0-D3(BJ)": 7.32, "r²SCAN-D4": 7.44, "B2GP-PLYP-D3(BJ)": 7.68}, {"member": "Co(CO)(NO)(N2) (L = N2, dinitrogen)", "note": "It's within the check. In ωB97M-V, Co(CO)(NO)(N2)⁺ at the neutral's structure is a mixture of spins (⟨S²⟩ is 1.42, against 0.75 for a pure doublet), and no energy is corrected for that. In B2GP-PLYP-D3(BJ), Co(CO)(NO)(N2)⁺ at the neutral's structure slid away from the electronic state that it started in. Its own record has more doubts.", "ωB97M-V": 7.46, "PBE0-D3(BJ)": 7.62, "r²SCAN-D4": 7.88, "B2GP-PLYP-D3(BJ)": 8.23, "CCSD(T)": 7.5}, {"member": "Co(CO)(NO)(CNMe) (L = CNMe, methyl isocyanide)", "note": "It's within the check. In ωB97M-V, Co(CO)(NO)(CNMe)⁺ at the neutral's structure is a mixture of spins (⟨S²⟩ is 1.41, against 0.75 for a pure doublet), and no energy is corrected for that. In B2GP-PLYP-D3(BJ), Co(CO)(NO)(CNMe)⁺ at the neutral's structure slid away from the electronic state that it started in. Its own record has more doubts.", "ωB97M-V": 6.81, "PBE0-D3(BJ)": 6.91, "r²SCAN-D4": 7.11, "B2GP-PLYP-D3(BJ)": 7.55, "CCSD(T)": 6.94}, {"member": "Co(CO)(NO)(PF3) (L = PF3, trifluorophosphine)", "note": "In ωB97M-V, Co(CO)(NO)(PF3)⁺ at the neutral's structure is a mixture of spins (⟨S²⟩ is 1.31, against 0.75 for a pure doublet), and no energy is corrected for that. In ωB97M-V, Co(CO)(NO)(PF3) is a mixture of spins (⟨S²⟩ is 1.14, against 0.00 for a pure singlet), and no energy is corrected for that.", "ωB97M-V": 8.01, "PBE0-D3(BJ)": 8.11, "r²SCAN-D4": 8.31, "B2GP-PLYP-D3(BJ)": 7.87}, {"member": "Co(CO)(NO)(PH3) (L = PH3, phosphine)", "note": "In B2GP-PLYP-D3(BJ), Co(CO)(NO)(PH3)⁺ at the neutral's structure slid away from the electronic state that it started in. Its own record has more doubts.", "ωB97M-V": 7.15, "PBE0-D3(BJ)": 7.22, "r²SCAN-D4": 7.39, "B2GP-PLYP-D3(BJ)": 7.89, "CCSD(T)": 7.21}, {"member": "Co(CO)(NO)(PMe3) (L = PMe3, trimethylphosphine)", "note": "In ωB97M-V, Co(CO)(NO)(PMe3)⁺ at the neutral's structure is a mixture of spins (⟨S²⟩ is 1.42, against 0.75 for a pure doublet), and no energy is corrected for that. In B2GP-PLYP-D3(BJ), Co(CO)(NO)(PMe3)⁺ at the neutral's structure slid away from the electronic state that it started in. Its own record has more doubts.", "ωB97M-V": 6.75, "PBE0-D3(BJ)": 6.77, "r²SCAN-D4": 6.9, "B2GP-PLYP-D3(BJ)": 7.49}, {"member": "Co(CO)(NO)(NMe3) (L = NMe3, trimethylamine)", "note": "In ωB97M-V, Co(CO)(NO)(NMe3)⁺ at the neutral's structure is a mixture of spins (⟨S²⟩ is 1.52, against 0.75 for a pure doublet), and no energy is corrected for that. In ωB97M-V, Co(CO)(NO)(NMe3) is a mixture of spins (⟨S²⟩ is 1.35, against 0.00 for a pure singlet), and no energy is corrected for that.", "ωB97M-V": 6.61, "PBE0-D3(BJ)": 6.64, "r²SCAN-D4": 6.76, "B2GP-PLYP-D3(BJ)": 6.71}, {"member": "Co(CO)(NO)(py) (L = py, pyridine)", "note": "In ωB97M-V, Co(CO)(NO)(py)⁺ at the neutral's structure is a mixture of spins (⟨S²⟩ is 1.52, against 0.75 for a pure doublet), and no energy is corrected for that. In ωB97M-V, Co(CO)(NO)(py) is a mixture of spins (⟨S²⟩ is 1.35, against 0.00 for a pure singlet), and no energy is corrected for that.", "ωB97M-V": 6.48, "PBE0-D3(BJ)": 6.51, "r²SCAN-D4": 6.65, "B2GP-PLYP-D3(BJ)": 6.57}, {"member": "Co(CO)(NO)(NCMe) (L = NCMe, acetonitrile)", "note": "In ωB97M-V, Co(CO)(NO)(NCMe)⁺ at the neutral's structure is a mixture of spins (⟨S²⟩ is 1.48, against 0.75 for a pure doublet), and no energy is corrected for that. In B2GP-PLYP-D3(BJ), Co(CO)(NO)(NCMe)⁺ at the neutral's structure slid away from the electronic state that it started in. Its own record has more doubts.", "ωB97M-V": 6.51, "PBE0-D3(BJ)": 6.59, "r²SCAN-D4": 6.78, "B2GP-PLYP-D3(BJ)": 7.25, "CCSD(T)": 6.69}, {"member": "Co(CO)(NO)(OH2) (L = OH2, aqua)", "note": "In ωB97M-V, Co(CO)(NO)(OH2)⁺ at the neutral's structure is a mixture of spins (⟨S²⟩ is 1.49, against 0.75 for a pure doublet), and no energy is corrected for that. In ωB97M-V, Co(CO)(NO)(OH2) is a mixture of spins (⟨S²⟩ is 1.37, against 0.00 for a pure singlet), and no energy is corrected for that.", "ωB97M-V": 6.92, "PBE0-D3(BJ)": 6.99, "r²SCAN-D4": 7.11, "B2GP-PLYP-D3(BJ)": 7.31, "CCSD(T)": 6.99}, {"member": "Co(CO)(NO)(thf) (L = thf, tetrahydrofuran)", "note": "In ωB97M-V, Co(CO)(NO)(thf)⁺ at the neutral's structure is a mixture of spins (⟨S²⟩ is 1.54, against 0.75 for a pure doublet), and no energy is corrected for that. In ωB97M-V, Co(CO)(NO)(thf) is a mixture of spins (⟨S²⟩ is 1.38, against 0.00 for a pure singlet), and no energy is corrected for that.", "ωB97M-V": 6.62, "PBE0-D3(BJ)": 6.66, "r²SCAN-D4": 6.78, "B2GP-PLYP-D3(BJ)": 6.74}, {"member": "Co(CO)(NO)(SMe2) (L = SMe2, dimethyl sulfide)", "note": "In ωB97M-V, Co(CO)(NO)(SMe2)⁺ at the neutral's structure is a mixture of spins (⟨S²⟩ is 1.45, against 0.75 for a pure doublet), and no energy is corrected for that. In B2GP-PLYP-D3(BJ), Co(CO)(NO)(SMe2)⁺ at the neutral's structure slid away from the electronic state that it started in. Its own record has more doubts.", "ωB97M-V": 6.8, "PBE0-D3(BJ)": 6.83, "r²SCAN-D4": 6.96, "B2GP-PLYP-D3(BJ)": 7.54}], "agreement": {"margin": 0.05, "all methods": {"on_each_member's_sign": {"agree": 13, "disagree": 0}, "on_each_pair's_order": {"agree": 64, "disagree": 9, "too_close_to_tell": 5}}, "PBE0-D3(BJ) against ωB97M-V": {"on_each_member's_sign": {"agree": 13, "disagree": 0}, "on_each_pair's_order": {"agree": 72, "disagree": 0, "too_close_to_tell": 6}, "mean_difference": 0.0577, "mean_absolute_difference_as_percent_of_the_mean_size": 0.9, "mean_absolute_difference_in_changes_between_members_as_percent_of_their_mean_size": 10.3}, "r²SCAN-D4 against ωB97M-V": {"on_each_member's_sign": {"agree": 13, "disagree": 0}, "on_each_pair's_order": {"agree": 68, "disagree": 0, "too_close_to_tell": 10}, "mean_difference": 0.217, "mean_absolute_difference_as_percent_of_the_mean_size": 3.1, "mean_absolute_difference_in_changes_between_members_as_percent_of_their_mean_size": 19.4}, "B2GP-PLYP-D3(BJ) against ωB97M-V": {"on_each_member's_sign": {"agree": 13, "disagree": 0}, "on_each_pair's_order": {"agree": 64, "disagree": 9, "too_close_to_tell": 5}, "mean_difference": 0.457, "mean_absolute_difference_as_percent_of_the_mean_size": 6.9, "mean_absolute_difference_in_changes_between_members_as_percent_of_their_mean_size": 73.1}, "CCSD(T) against ωB97M-V": {"on_each_member's_sign": {"agree": 5, "disagree": 0}, "on_each_pair's_order": {"agree": 9, "disagree": 0, "too_close_to_tell": 1}, "mean_difference": 0.096, "mean_absolute_difference_as_percent_of_the_mean_size": 1.4, "mean_absolute_difference_in_changes_between_members_as_percent_of_their_mean_size": 15.6}}}, {"quantity": "the adiabatic ionisation energy, in eV", "methods_and_checks": ["Single points in PySCF, in a triple-zeta basis with diffuse functions (quadruple zeta for CCSD(T)), on ωB97X-D3(BJ) structures, with a shared spin–orbit shift and, unless the value is vertical, zero-point energy. A member may never have been made. Each ion has the lowest form that any start reached. Other isomers weren't searched for, and may lie lower. The check that follows covers only the members that are marked as within it. On 23 measured adiabatic ionisation energies of transition metals' compounds (small oxides, carbonyls, Cp compounds and three monofluorides), ωB97M-V is off by a mean of 0.22 eV (2.9%), which passes the limit of 5% that was set beforehand, as do its trends."], "members": [{"member": "Co(vtms)(CO)(NO) (L = vtms, vinyltrimethylsilane)", "note": "Co(vtms)(CO)(NO)⁺ has 1 new Co–C contact at a bonding distance (2.32 Å). So this value isn't comparable with an intact ion's. In ωB97M-V, Co(vtms)(CO)(NO) is a mixture of spins (⟨S²⟩ is 1.04, against 0.00 for a pure singlet), and no energy is corrected for that. In ωB97M-V, Co(vtms)(CO)(NO)⁺ is a mixture of spins (⟨S²⟩ is 1.53, against 0.75 for a pure doublet), and no energy is corrected for that.", "ωB97M-V": 6.76, "PBE0-D3(BJ)": 6.91, "r²SCAN-D4": 7.24, "B2GP-PLYP-D3(BJ)": 7.4}, {"member": "Co(C2Me2)(CO)(NO) (L = C2Me2, 2-butyne)", "note": "In r²SCAN-D4 the adiabatic ionisation energy is above the vertical one, by up to 0.30 eV in electronic energy, which a method's own lowest structures and states couldn't give. These are single points on ωB97X-D3(BJ)'s, so at least one of the two values is poor there. In ωB97M-V, Co(C2Me2)(CO)(NO) is a mixture of spins (⟨S²⟩ is 0.96, against 0.00 for a pure singlet), and no energy is corrected for that. Its own record has more doubts.", "ωB97M-V": 6.89, "PBE0-D3(BJ)": 7.14, "r²SCAN-D4": 7.68, "B2GP-PLYP-D3(BJ)": 7.21}, {"member": "Co(CO)(NO)(N2) (L = N2, dinitrogen)", "note": "ωB97M-V is 0.35 eV from CCSD(T) for this value, so the main value is unsure. In ωB97M-V, Co(CO)(NO)(N2) is a mixture of spins (⟨S²⟩ is 1.26, against 0.00 for a pure singlet), and no energy is corrected for that. Its own record has more doubts.", "ωB97M-V": 7.03, "PBE0-D3(BJ)": 7.33, "r²SCAN-D4": 7.81, "B2GP-PLYP-D3(BJ)": 7.06, "CCSD(T)": 7.39}, {"member": "Co(CO)(NO)(CNMe) (L = CNMe, methyl isocyanide)", "note": "In ωB97M-V, Co(CO)(NO)(CNMe)⁺ is a mixture of spins (⟨S²⟩ is 1.47, against 0.75 for a pure doublet), and no energy is corrected for that.", "ωB97M-V": 6.39, "PBE0-D3(BJ)": 6.61, "r²SCAN-D4": 7.03, "B2GP-PLYP-D3(BJ)": 6.36, "CCSD(T)": 6.69}, {"member": "Co(CO)(NO)(PF3) (L = PF3, trifluorophosphine)", "note": "In ωB97M-V, Co(CO)(NO)(PF3) is a mixture of spins (⟨S²⟩ is 1.14, against 0.00 for a pure singlet), and no energy is corrected for that. In ωB97M-V, Co(CO)(NO)(PF3)⁺ is a mixture of spins (⟨S²⟩ is 1.45, against 0.75 for a pure doublet), and no energy is corrected for that.", "ωB97M-V": 7.32, "PBE0-D3(BJ)": 7.53, "r²SCAN-D4": 7.99, "B2GP-PLYP-D3(BJ)": 7.33}, {"member": "Co(CO)(NO)(PH3) (L = PH3, phosphine)", "note": "In ωB97M-V, Co(CO)(NO)(PH3)⁺ is a mixture of spins (⟨S²⟩ is 1.46, against 0.75 for a pure doublet), and no energy is corrected for that.", "ωB97M-V": 6.7, "PBE0-D3(BJ)": 6.88, "r²SCAN-D4": 7.26, "B2GP-PLYP-D3(BJ)": 6.68, "CCSD(T)": 7.0}, {"member": "Co(CO)(NO)(PMe3) (L = PMe3, trimethylphosphine)", "note": "In ωB97M-V, Co(CO)(NO)(PMe3) is a mixture of spins (⟨S²⟩ is 1.27, against 0.00 for a pure singlet), and no energy is corrected for that. In ωB97M-V, Co(CO)(NO)(PMe3)⁺ is a mixture of spins (⟨S²⟩ is 1.45, against 0.75 for a pure doublet), and no energy is corrected for that. Its own record has more doubts.", "ωB97M-V": 6.32, "PBE0-D3(BJ)": 6.43, "r²SCAN-D4": 6.75, "B2GP-PLYP-D3(BJ)": 7.23}, {"member": "Co(CO)(NO)(NMe3) (L = NMe3, trimethylamine)", "note": "In ωB97M-V, Co(CO)(NO)(NMe3) is a mixture of spins (⟨S²⟩ is 1.35, against 0.00 for a pure singlet), and no energy is corrected for that. In ωB97M-V, Co(CO)(NO)(NMe3)⁺ is a mixture of spins (⟨S²⟩ is 1.62, against 0.75 for a pure doublet), and no energy is corrected for that.", "ωB97M-V": 6.31, "PBE0-D3(BJ)": 6.42, "r²SCAN-D4": 6.79, "B2GP-PLYP-D3(BJ)": 6.21}, {"member": "Co(CO)(NO)(py) (L = py, pyridine)", "note": "In ωB97M-V, Co(CO)(NO)(py) is a mixture of spins (⟨S²⟩ is 1.35, against 0.00 for a pure singlet), and no energy is corrected for that. In ωB97M-V, Co(CO)(NO)(py)⁺ is a mixture of spins (⟨S²⟩ is 1.62, against 0.75 for a pure doublet), and no energy is corrected for that.", "ωB97M-V": 6.2, "PBE0-D3(BJ)": 6.32, "r²SCAN-D4": 6.71, "B2GP-PLYP-D3(BJ)": 5.97}, {"member": "Co(CO)(NO)(NCMe) (L = NCMe, acetonitrile)", "note": "In ωB97M-V, Co(CO)(NO)(NCMe) is a mixture of spins (⟨S²⟩ is 1.30, against 0.00 for a pure singlet), and no energy is corrected for that. In ωB97M-V, Co(CO)(NO)(NCMe)⁺ is a mixture of spins (⟨S²⟩ is 1.51, against 0.75 for a pure doublet), and no energy is corrected for that. Its own record has more doubts.", "ωB97M-V": 6.21, "PBE0-D3(BJ)": 6.38, "r²SCAN-D4": 6.75, "B2GP-PLYP-D3(BJ)": 7.11, "CCSD(T)": 6.53}, {"member": "Co(CO)(NO)(OH2) (L = OH2, aqua)", "note": "In ωB97M-V, Co(CO)(NO)(OH2) is a mixture of spins (⟨S²⟩ is 1.37, against 0.00 for a pure singlet), and no energy is corrected for that. In ωB97M-V, Co(CO)(NO)(OH2)⁺ is a mixture of spins (⟨S²⟩ is 1.52, against 0.75 for a pure doublet), and no energy is corrected for that. Its own record has more doubts.", "ωB97M-V": 6.58, "PBE0-D3(BJ)": 6.74, "r²SCAN-D4": 7.04, "B2GP-PLYP-D3(BJ)": 7.08, "CCSD(T)": 6.82}, {"member": "Co(CO)(NO)(thf) (L = thf, tetrahydrofuran)", "note": "In ωB97M-V, Co(CO)(NO)(thf) is a mixture of spins (⟨S²⟩ is 1.38, against 0.00 for a pure singlet), and no energy is corrected for that. In ωB97M-V, Co(CO)(NO)(thf)⁺ is a mixture of spins (⟨S²⟩ is 1.65, against 0.75 for a pure doublet), and no energy is corrected for that.", "ωB97M-V": 6.31, "PBE0-D3(BJ)": 6.43, "r²SCAN-D4": 6.77, "B2GP-PLYP-D3(BJ)": 6.36}, {"member": "Co(CO)(NO)(SMe2) (L = SMe2, dimethyl sulfide)", "note": "In ωB97M-V, Co(CO)(NO)(SMe2) is a mixture of spins (⟨S²⟩ is 1.28, against 0.00 for a pure singlet), and no energy is corrected for that. In ωB97M-V, Co(CO)(NO)(SMe2)⁺ is a mixture of spins (⟨S²⟩ is 1.48, against 0.75 for a pure doublet), and no energy is corrected for that. Its own record has more doubts.", "ωB97M-V": 6.48, "PBE0-D3(BJ)": 6.61, "r²SCAN-D4": 6.93, "B2GP-PLYP-D3(BJ)": 7.38}], "agreement": {"margin": 0.05, "all methods": {"on_each_member's_sign": {"agree": 13, "disagree": 0}, "on_each_pair's_order": {"agree": 45, "disagree": 18, "too_close_to_tell": 15}}, "PBE0-D3(BJ) against ωB97M-V": {"on_each_member's_sign": {"agree": 13, "disagree": 0}, "on_each_pair's_order": {"agree": 69, "disagree": 0, "too_close_to_tell": 9}, "mean_difference": 0.172, "mean_absolute_difference_as_percent_of_the_mean_size": 2.6, "mean_absolute_difference_in_changes_between_members_as_percent_of_their_mean_size": 17.0}, "r²SCAN-D4 against ωB97M-V": {"on_each_member's_sign": {"agree": 13, "disagree": 0}, "on_each_pair's_order": {"agree": 67, "disagree": 1, "too_close_to_tell": 10}, "mean_difference": 0.558, "mean_absolute_difference_as_percent_of_the_mean_size": 8.5, "mean_absolute_difference_in_changes_between_members_as_percent_of_their_mean_size": 35.0}, "B2GP-PLYP-D3(BJ) against ωB97M-V": {"on_each_member's_sign": {"agree": 13, "disagree": 0}, "on_each_pair's_order": {"agree": 50, "disagree": 17, "too_close_to_tell": 11}, "mean_difference": 0.298, "mean_absolute_difference_as_percent_of_the_mean_size": 5.4, "mean_absolute_difference_in_changes_between_members_as_percent_of_their_mean_size": 121.8}, "CCSD(T) against ωB97M-V": {"on_each_member's_sign": {"agree": 5, "disagree": 0}, "on_each_pair's_order": {"agree": 10, "disagree": 0}, "mean_difference": 0.304, "mean_absolute_difference_as_percent_of_the_mean_size": 4.6, "mean_absolute_difference_in_changes_between_members_as_percent_of_their_mean_size": 13.3}}}, {"quantity": "the adiabatic electron affinity, in eV"}, {"quantity": "the peak of the total cross section for ionisation by electrons, in Å²", "methods_and_checks": ["The binary-encounter-Bethe (BEB) model, on PySCF's Hartree–Fock orbitals with its threshold moved to DFT's ionisation energy, or on G₀W₀'s levels from ωB97X-D3(BJ). Both have core potentials beyond Ne. On 1 measured peak cross section of a transition metal's compound, BEB on Hartree–Fock's levels is off by 0.30 Å² (2.0%), but that is too few to judge."], "members": [{"member": "Co(vtms)(CO)(NO) (L = vtms, vinyltrimethylsilane)", "note": "Hartree–Fock settled in another electronic state than DFT's, so the sum on its levels is rougher than usual. G₀W₀'s first level is over 10% from ωB97M-V's vertical ionisation energy, so the rates, which depend strongly on the threshold, are rougher than usual. Its own record has more doubts.", "BEB on Hartree–Fock's levels": 24.0, "BEB on G₀W₀'s levels": 28.2}, {"member": "Co(C2Me2)(CO)(NO) (L = C2Me2, 2-butyne)", "note": "In ωB97M-V, Co(C2Me2)(CO)(NO) is a mixture of spins (⟨S²⟩ is 0.96, against 0.00 for a pure singlet), and no energy is corrected for that.", "BEB on Hartree–Fock's levels": 16.9, "BEB on G₀W₀'s levels": 20.4}, {"member": "Co(CO)(NO)(N2) (L = N2, dinitrogen)", "note": "Hartree–Fock's electronic state is only partly like DFT's, so the sum on its levels is rougher than usual. In ωB97M-V, Co(CO)(NO)(N2) is a mixture of spins (⟨S²⟩ is 1.26, against 0.00 for a pure singlet), and no energy is corrected for that.", "BEB on Hartree–Fock's levels": 10.7, "BEB on G₀W₀'s levels": 13.5}, {"member": "Co(CO)(NO)(CNMe) (L = CNMe, methyl isocyanide)", "BEB on Hartree–Fock's levels": 13.9, "BEB on G₀W₀'s levels": 17.6}, {"member": "Co(CO)(NO)(PF3) (L = PF3, trifluorophosphine)", "note": "In ωB97M-V, Co(CO)(NO)(PF3) is a mixture of spins (⟨S²⟩ is 1.14, against 0.00 for a pure singlet), and no energy is corrected for that.", "BEB on Hartree–Fock's levels": 12.9, "BEB on G₀W₀'s levels": 16.1}, {"member": "Co(CO)(NO)(PH3) (L = PH3, phosphine)", "note": "Hartree–Fock settled in another electronic state than DFT's, so the sum on its levels is rougher than usual.", "BEB on Hartree–Fock's levels": 11.9, "BEB on G₀W₀'s levels": 15.4}, {"member": "Co(CO)(NO)(PMe3) (L = PMe3, trimethylphosphine)", "note": "In ωB97M-V, Co(CO)(NO)(PMe3) is a mixture of spins (⟨S²⟩ is 1.27, against 0.00 for a pure singlet), and no energy is corrected for that.", "BEB on Hartree–Fock's levels": 19.1, "BEB on G₀W₀'s levels": 23.8}, {"member": "Co(CO)(NO)(NMe3) (L = NMe3, trimethylamine)", "note": "In ωB97M-V, Co(CO)(NO)(NMe3) is a mixture of spins (⟨S²⟩ is 1.35, against 0.00 for a pure singlet), and no energy is corrected for that.", "BEB on Hartree–Fock's levels": 17.8, "BEB on G₀W₀'s levels": 22.1}, {"member": "Co(CO)(NO)(py) (L = py, pyridine)", "note": "In ωB97M-V, Co(CO)(NO)(py) is a mixture of spins (⟨S²⟩ is 1.35, against 0.00 for a pure singlet), and no energy is corrected for that.", "BEB on Hartree–Fock's levels": 19.3, "BEB on G₀W₀'s levels": 23.8}, {"member": "Co(CO)(NO)(OH2) (L = OH2, aqua)", "note": "In ωB97M-V, Co(CO)(NO)(OH2) is a mixture of spins (⟨S²⟩ is 1.37, against 0.00 for a pure singlet), and no energy is corrected for that.", "BEB on Hartree–Fock's levels": 10.8, "BEB on G₀W₀'s levels": 13.8}, {"member": "Co(CO)(NO)(thf) (L = thf, tetrahydrofuran)", "note": "In ωB97M-V, Co(CO)(NO)(thf) is a mixture of spins (⟨S²⟩ is 1.38, against 0.00 for a pure singlet), and no energy is corrected for that.", "BEB on Hartree–Fock's levels": 18.6, "BEB on G₀W₀'s levels": 23.1}, {"member": "Co(CO)(NO)(SMe2) (L = SMe2, dimethyl sulfide)", "note": "In ωB97M-V, Co(CO)(NO)(SMe2) is a mixture of spins (⟨S²⟩ is 1.28, against 0.00 for a pure singlet), and no energy is corrected for that.", "BEB on Hartree–Fock's levels": 16.6, "BEB on G₀W₀'s levels": 20.5}], "agreement": {"BEB on G₀W₀'s levels against BEB on Hartree–Fock's levels": {"on_each_member's_sign": {"agree": 12, "disagree": 0}, "on_each_pair's_order": {"agree": 64, "disagree": 1, "too_close_to_tell": 1}, "mean_difference": 3.82, "mean_absolute_difference_as_percent_of_the_mean_size": 23.8, "mean_absolute_difference_in_changes_between_members_as_percent_of_their_mean_size": 15.9}}}, {"quantity": "the mean static electronic polarisability, in Å³", "methods_and_checks": ["ωB97M-V without its VV10 term, in PySCF, with all electrons in x2c-TZVPPall and diffuse functions. The polarisability is the electronic part alone, from the dipole in small static fields. The check that follows covers only the members that are marked as within it. On 16 measured polarisabilities (of hydrides, halides, three metallocenes and OsO4), ωB97M-V is off by a mean of 0.31 Å³ (3.6%), which passes the limit of 6% that was set beforehand, as do its trends."], "members": [{"member": "Co(vtms)(CO)(NO) (L = vtms, vinyltrimethylsilane)", "note": "In ωB97M-V, Co(vtms)(CO)(NO) is a mixture of spins (⟨S²⟩ is 1.04, against 0.00 for a pure singlet), and no energy is corrected for that.", "ωB97M-V": 22.1}, {"member": "Co(C2Me2)(CO)(NO) (L = C2Me2, 2-butyne)", "note": "In ωB97M-V, Co(C2Me2)(CO)(NO) is a mixture of spins (⟨S²⟩ is 0.96, against 0.00 for a pure singlet), and no energy is corrected for that.", "ωB97M-V": 16.6}, {"member": "Co(CO)(NO)(N2) (L = N2, dinitrogen)", "note": "In ωB97M-V, Co(CO)(NO)(N2) is a mixture of spins (⟨S²⟩ is 1.26, against 0.00 for a pure singlet), and no energy is corrected for that.", "ωB97M-V": 11.8}, {"member": "Co(CO)(NO)(CNMe) (L = CNMe, methyl isocyanide)", "ωB97M-V": 15.0}, {"member": "Co(CO)(NO)(PF3) (L = PF3, trifluorophosphine)", "note": "In ωB97M-V, Co(CO)(NO)(PF3) is a mixture of spins (⟨S²⟩ is 1.14, against 0.00 for a pure singlet), and no energy is corrected for that.", "ωB97M-V": 13.0}, {"member": "Co(CO)(NO)(PH3) (L = PH3, phosphine)", "ωB97M-V": 13.7}, {"member": "Co(CO)(NO)(PMe3) (L = PMe3, trimethylphosphine)", "note": "In ωB97M-V, Co(CO)(NO)(PMe3) is a mixture of spins (⟨S²⟩ is 1.27, against 0.00 for a pure singlet), and no energy is corrected for that.", "ωB97M-V": 19.0}, {"member": "Co(CO)(NO)(NMe3) (L = NMe3, trimethylamine)", "note": "In ωB97M-V, Co(CO)(NO)(NMe3) is a mixture of spins (⟨S²⟩ is 1.35, against 0.00 for a pure singlet), and no energy is corrected for that.", "ωB97M-V": 16.2}, {"member": "Co(CO)(NO)(py) (L = py, pyridine)", "note": "In ωB97M-V, Co(CO)(NO)(py) is a mixture of spins (⟨S²⟩ is 1.35, against 0.00 for a pure singlet), and no energy is corrected for that.", "ωB97M-V": 18.8}, {"member": "Co(CO)(NO)(OH2) (L = OH2, aqua)", "note": "In ωB97M-V, Co(CO)(NO)(OH2) is a mixture of spins (⟨S²⟩ is 1.37, against 0.00 for a pure singlet), and no energy is corrected for that.", "ωB97M-V": 10.4}, {"member": "Co(CO)(NO)(thf) (L = thf, tetrahydrofuran)", "note": "In ωB97M-V, Co(CO)(NO)(thf) is a mixture of spins (⟨S²⟩ is 1.38, against 0.00 for a pure singlet), and no energy is corrected for that.", "ωB97M-V": 16.7}, {"member": "Co(CO)(NO)(SMe2) (L = SMe2, dimethyl sulfide)", "note": "In ωB97M-V, Co(CO)(NO)(SMe2) is a mixture of spins (⟨S²⟩ is 1.28, against 0.00 for a pure singlet), and no energy is corrected for that.", "ωB97M-V": 16.5}]}]}